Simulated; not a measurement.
{"formula": "BaCoCl4", "space_group": "I4_1/amd", "property": "band gap", "method": {"name": "HSE06, without phonons or spin–orbit coupling", "program": "dft", "known_error": "In our tests on 44 magnetic insulators of 3d metals, HSE06 missed the measured gap, mostly an edge of absorption, by 0.7 eV on average, and was usually too wide."}, "notes": ["Excitations within a partly filled d shell can absorb light far below this gap.", "Coordinates of k are in the reciprocal axes of the conventional cell.", "The remaining notes are on the crystal's structure and ground state.", "r²SCAN+U+rVV10 can choose the wrong magnetic order, or give one to a crystal that really has none."], "values": {"band_gap_eV": 4.8, "gap_type": "direct", "valence_top_at": "zone-boundary point k = (0.5, 0.5, 0.5)", "conduction_bottom_at": "zone-boundary point k = (0.5, 0.5, 0.5)", "least_direct_gap_eV": 4.8, "sizes_of_the_largest_moments_within_atomic_spheres_μB": {"Co": 2.6}}, "structure": {"origin_choice": 2, "cell": {"a": 9.582, "c": 8.218}, "sites": [["Ba", "4a", 0, 0.75, 0.125], ["Co", "4b", 0, 0.25, 0.375], ["Cl", "16h", 0, 0.0675, 0.1987]], "relaxed_in": "r²SCAN+U+rVV10 (U = 2.3 eV on Co)", "starting_structure": "a calculated one from the Alexandria database"}, "ground_state": {"method": "r²SCAN+U+rVV10", "program": "dft", "energy_above_hull_meV_per_atom": 65, "band_gap_eV": 3.78, "magnetic_order": "antiferromagnetic"}, "run_times": {"this_property": ["HSE06 single point with band energies (12 atoms, 3×3×3 k-mesh, bands at 5 k-points, spin-polarised): 66 s on 16 vCPUs (Intel Xeon)."]}}